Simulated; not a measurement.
{"formula": "FePt2", "space_group": "I4/mmm", "property": "phonon-limited electrical resistivity", "method": {"name": "Harmonic phonons and their coupling to each spin's electrons by linear response in PBEsol, without spin–orbit coupling, and then the Boltzmann equation with the spins held in the ground state's order, whose result our own script scales to the converged plasma energies", "program": "dft", "known_error": "It leaves out magnons and disorder of the spins, and in our tests it gave 0.24 to 0.79 times the measured resistivities of seven magnets that are ordered at 300 K, and Fe's current a polarisation of 21%, against 77% measured in a film (arXiv:2412.20531)."}, "notes": ["Its metals are perfectly ordered here, and a real alloy of them may not be. The resistivity is the ordered model's. Scattering by disorder is left out, and can far outweigh the phonons', so the disordered alloy's may be many times higher.", "The mesh of phonons stands for a supercell 11 Å wide.", "The resistivity that is given without an axis is the inverse of the conductivity's mean over directions, any mean free path is a mean too, and each plasma energy a root mean square.", "Magnons and disorder of the spins are left out. They add to the resistivity and mix the two spins' currents, the more so the nearer the ordering temperature is, which isn't calculated here. Spin–orbit coupling, which mixes the spins, is left out too, and may matter with Pt.", "A magnet's phonons are interpolated plainly, with no correction from the mesh for the Fermi surface, which can put λ a fifth or more off.", "These numbers are for spins that are held in order, which can itself make directions differ. If the real crystal orders only below 300 K, or not at all, then at 300 K its current isn't polarised, and any disordered moments may scatter more than the phonons do.", "It's in PBEsol since we don't run r²SCAN's linear response on magnets.", "The remaining notes are on the crystal's structure and ground state.", "r²SCAN puts the magnetic metals Cr, Fe and Co too low in energy beside many of their compounds, so one that has been made can seem unstable, most of all where that element is among its competing phases.", "r²SCAN can give a metal moments that are too large, or that the real one lacks, and can choose the wrong order."], "caution": "Some of these results are doubtful; see the notes after them.", "values": {"resistivity_300K_microohm_cm": 4.2, "resistivity_by_axis_300K_microohm_cm": {"a": 3.9, "c": 5.3}, "current_weighted_mean_free_path_300K_nm": 29, "currents_spin_polarisation_towards_the_majority_percent": 67, "largest_size_of_that_polarisation_along_any_direction_percent": 84, "carriers_by_spin": {"majority": {"plasma_energy_eV": 5.3, "states_at_fermi_level_per_eV_per_atom": 0.22, "electron_phonon_coupling_lambda": 0.14, "transport_electron_phonon_coupling": 0.13}, "minority": {"plasma_energy_eV": 4.4, "states_at_fermi_level_per_eV_per_atom": 0.44, "electron_phonon_coupling_lambda": 0.44, "transport_electron_phonon_coupling": 0.46}}}, "structure": {"cell": {"a": 2.746, "c": 11.44}, "sites": [["Fe", "2a", 0, 0, 0], ["Pt", "4e", 0, 0, 0.3424]], "relaxed_in": "r²SCAN", "starting_structure": "a calculated one from the Alexandria database"}, "ground_state": {"method": "r²SCAN", "program": "dft", "energy_above_hull_meV_per_atom": 4, "magnetic_order": "ferromagnetic"}, "notes_on_the_results": {"notes": ["The values aren't for the structure given, but for the one to which it relaxes again in PBEsol, where its volume is 2.8% smaller. The moments within its atoms' spheres are 10% below the ground state's, and its net moment is 3.56 μB per formula unit, against the ground state's 3.89.", "The current is shared between the spins by Ziman's formula, as if only phonons scattered, and no collision flipped a spin. Its polarisation is then +67% in the mean over directions, and runs from +61% to +84% with the direction.", "Any mean free path isn't scaled to the converged plasma energies, and its convergence wasn't checked. With an eighth of the points on the mesh for the Fermi surface, the resistivity differs by up to 6%. For any spin that carries much of the current, the full mesh's density of states is within 3% of the converged one. The phonons' own mesh wasn't refined. The phonons were calculated directly at none of the wavevectors that would double the primitive cell, so an instability there could be missed."]}, "run_times": {"this_property": ["PBEsol single point (3 atoms, 243 k-points, spin-polarised): 5 s on 4 vCPUs (AMD EPYC).", "PBEsol relaxation (3 atoms, 1,125 k-points, spin-polarised, 5 steps): 12 s on 4 vCPUs (AMD EPYC).", "PBEsol relaxation (3 atoms, 5,400 k-points, spin-polarised, 5 steps): 13 s on 16 vCPUs (AMD EPYC).", "PBEsol DFPT electron–phonon coupling with its ground state and Boltzmann resistivity (3 atoms, 675 k-points, 25-point q-mesh, 12,800-point fine k- and q-mesh, spin-polarised): 21 min on 16 vCPUs (AMD EPYC).", "Together these used 5.7 vCPU-hours."]}}